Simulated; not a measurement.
{"formula": "Cu2MgSiTe3S", "space_group": "Cm", "property": "phonon spectrum", "method": {"name": "harmonic phonons by finite displacements in r²SCAN+rVV10", "program": "The DFT code for the forces and phonopy 4.13 for the dynamical matrices, with our own scripts for the force constants, their interpolation and the sums", "known_error": "In our tests of r²SCAN on insulators without moments, the highest optical frequency at Γ, without any longitudinal shift, was typically 1.3% from the measured one (91 crystals) and the entropy at 298 K 1.2% (62), with nine in ten within about 6 and 4%, but one soft polar mode was 30% too low. Those tests had phonopy's usual interpolation, and not this one, which hasn't been tested against measurement. It's least sure for the softest sound waves, which it can make too stiff or too soft, and so for the displacements, above all in layers, chains or molecules."}, "notes": ["The force constants are from frozen waves at 6 distinct wavevectors, on a superlattice that is at least 11 Å across.", "The LO–TO splitting is from Born charges and ε∞ found by perturbation theory with r²SCAN.", "The optical frequencies at Γ are without the shift of the longitudinal modes.", "The sums over the modes are given whether or not the crystal survives to each temperature, and leave out anharmonicity and thermal expansion.", "An instability between the calculated wavevectors could be missed, as could a weak one to a uniform strain.", "The Debye temperature is that of a Debye spectrum with the same mean frequency, and can lie far from the usual one, which rests on the sound waves.", "Wavevectors q are in the reciprocal axes of the conventional cell. After ≡ comes the shortest equivalent one.", "The values leave out spin–orbit coupling.", "The remaining notes are on the crystal's structure and ground state.", "r²SCAN+rVV10 puts Cu's and Ag's filled d levels too high, so such a compound's gap is typically 0.6 to 1.1 eV too narrow, and can close."], "values": {"has_imaginary_modes": false, "highest_frequency_cm-1": 452, "optical_frequencies_at_gamma_cm-1": [53, 60, 70, 90, 94, 101, 134, 149, 155, 157, 164, 171, 184, 231, 239, 243, 275, 317, 349, 357, 434], "highest_longitudinal_frequency_at_gamma_cm-1": 452, "frequencies_at_zone_boundary_cm-1": {"q = (1, 0, 0) ≡ (0, 1, 0)": [39, 47, 50, 50, 54, 71, 81, 89, 129, 130, 133, 153, 157, 167, 172, 197, 228, 245, 247, 273, 324, 356, 360, 446], "q = (1, 0, 1/2)": [39, 50, 50, 54, 59, 62, 78, 80, 130, 136, 137, 152, 160, 165, 171, 186, 232, 241, 244, 278, 322, 354, 369, 443], "q = (0, 0, 1/2)": [45, 51, 53, 60, 62, 75, 76, 85, 103, 122, 144, 155, 157, 164, 171, 193, 230, 238, 244, 275, 320, 362, 368, 450], "q = (1/2, 1/2, 1/2)": [45, 48, 58, 64, 74, 80, 85, 102, 112, 132, 137, 147, 155, 168, 171, 175, 226, 239, 252, 278, 318, 353, 359, 445], "q = (1/2, 1/2, 0)": [47, 53, 62, 63, 69, 81, 86, 99, 112, 124, 139, 146, 155, 169, 172, 180, 226, 240, 249, 277, 319, 352, 368, 435]}, "dispersion_cm-1": {"(ζ, 0, 0)": {"ζ = 0": [0, 0, 0, 53, 60, 70, 90, 94, 101, 134, 149, 156, 157, 164, 173, 185, 231, 240, 243, 275, 320, 349, 377, 435], "ζ = 1/4*": [24, 26, 49, 54, 67, 70, 87, 89, 103, 134, 146, 153, 157, 167, 172, 182, 230, 241, 243, 276, 321, 353, 373, 435], "ζ = 1/2*": [39, 43, 54, 59, 67, 78, 82, 92, 116, 132, 138, 148, 158, 169, 172, 180, 228, 242, 244, 276, 321, 359, 366, 437], "ζ = 3/4*": [43, 49, 49, 53, 61, 78, 80, 85, 128, 132, 134, 149, 158, 170, 171, 190, 228, 244, 246, 274, 322, 358, 361, 442], "ζ = 1": [39, 47, 50, 50, 54, 71, 81, 89, 129, 130, 133, 153, 157, 167, 172, 197, 228, 245, 247, 273, 324, 356, 360, 446]}, "(0, ζ, 0)": {"ζ = 0": [0, 0, 0, 54, 59, 70, 90, 94, 101, 134, 150, 155, 157, 165, 171, 184, 231, 239, 256, 279, 317, 357, 358, 434], "ζ = 1/4*": [18, 25, 41, 57, 61, 70, 88, 92, 101, 134, 148, 154, 158, 163, 172, 185, 231, 237, 256, 278, 318, 355, 358, 435], "ζ = 1/2*": [32, 47, 56, 61, 65, 74, 80, 91, 102, 133, 144, 152, 157, 164, 172, 189, 231, 236, 255, 277, 321, 354, 358, 438], "ζ = 3/4*": [39, 51, 55, 57, 57, 70, 78, 91, 115, 133, 139, 153, 157, 166, 172, 194, 228, 241, 251, 274, 323, 356, 358, 443], "ζ = 1": [39, 47, 50, 50, 54, 71, 81, 89, 129, 130, 133, 153, 157, 167, 172, 197, 228, 245, 247, 273, 324, 356, 360, 446]}, "(0, 0, ζ)": {"ζ = 0": [0, 0, 0, 53, 59, 70, 90, 94, 101, 135, 149, 156, 157, 164, 171, 184, 233, 240, 243, 275, 317, 349, 365, 445], "ζ = 1/8*": [17, 18, 29, 53, 60, 68, 88, 92, 100, 135, 150, 154, 158, 164, 171, 185, 233, 240, 243, 275, 317, 351, 366, 446], "ζ = 1/4*": [32, 33, 54, 54, 62, 65, 84, 87, 97, 134, 149, 151, 159, 163, 171, 189, 232, 238, 244, 275, 319, 356, 366, 447], "ζ = 3/8*": [42, 46, 54, 60, 62, 74, 78, 84, 98, 128, 145, 154, 158, 164, 171, 192, 231, 238, 244, 275, 320, 360, 367, 450], "ζ = 1/2": [45, 51, 53, 60, 62, 75, 76, 85, 103, 122, 144, 155, 157, 164, 171, 193, 230, 238, 244, 275, 320, 362, 368, 450]}}, "density_of_states": {"bin_width_cm-1": 25, "percent_of_modes": [0, 7, 16, 10, 4, 11, 15, 4, 0, 11, 1, 4, 4, 0, 8, 0, 0, 4, 0]}, "mean_frequency_cm-1": 175, "mean_frequency_by_element_cm-1": {"Cu": 121, "Mg": 226, "Si": 328, "Te": 115, "S": 261}, "debye_temperature_of_the_mean_frequency_K": 336, "widest_gap_cm-1": 57, "branch_groups": [{"branches": 16, "range_cm-1": [0, 197], "kinetic_energy_percent": {"Te": 52, "Cu": 36}}, {"branches": 3, "range_cm-1": [226, 256], "kinetic_energy_percent": {"Mg": 57, "S": 17, "Te": 14}}, {"branches": 1, "range_cm-1": [273, 279], "kinetic_energy_percent": {"S": 81, "Cu": 14}}, {"branches": 1, "range_cm-1": [317, 324], "kinetic_energy_percent": {"Mg": 47, "S": 38, "Si": 12}}, {"branches": 2, "range_cm-1": [349, 377], "kinetic_energy_percent": {"Si": 82}}, {"branches": 1, "range_cm-1": [434, 452], "kinetic_energy_percent": {"Si": 59, "S": 40}}], "zero_point_energy_meV_per_atom": 32.6, "vibrational_free_energy_meV_per_atom": {"50 K": 32, "100 K": 27, "200 K": 5, "298 K": -27, "600 K": -167, "1000 K": -412}, "vibrational_entropy_J_per_K_mol_atoms": {"50 K": 5.3, "100 K": 13.7, "200 K": 26.6, "298 K": 35.5, "600 K": 52.3, "1000 K": 64.8}, "isochoric_heat_capacity_J_per_K_mol_atoms": {"50 K": 8.6, "100 K": 15.6, "200 K": 21.3, "298 K": 23.1, "600 K": 24.4, "1000 K": 24.8}, "isochoric_specific_heat_at_298_K_J_per_g_K": 0.311, "mean_on_site_force_constant_N_per_m": {"Cu": 66, "Mg": 81, "Si": 197, "Te": 131, "S": 149}, "rms_displacement_along_one_axis_at_298_K_Å": {"Cu": 0.131, "Mg": 0.129, "Si": 0.097, "Te": 0.105, "S": 0.103}, "rms_displacement_along_one_axis_at_0_K_Å": {"Cu": 0.053, "Mg": 0.063, "Si": 0.05, "Te": 0.04, "S": 0.052}, "rms_displacement_by_axis_at_298_K_Å": {"Cu": {"a": 0.13, "b": 0.131, "c": 0.131}, "Mg": {"a": 0.119, "b": 0.126, "c": 0.137}, "Si": {"a": 0.099, "b": 0.098, "c": 0.094}, "Te": {"a": 0.105, "b": 0.104, "c": 0.107}, "S": {"a": 0.101, "b": 0.107, "c": 0.095}}}, "structure": {"cell": {"a": 8.384, "b": 8.391, "c": 6.968, "beta": 125.8}, "sites": [["Cu", "4b", 0, 0.225, 0], ["Mg", "2a", 0.4545, 0, 0.4455], ["Si", "2a", 0.0048, 0, 0.4664], ["Te", "2a", 0.6314, 0, 0.2041], ["Te", "4b", 0.1253, 0.2365, 0.7413], ["S", "2a", 0.0916, 0, 0.2256]], "relaxed_in": "r²SCAN+rVV10", "starting_structure": "a calculated one from the Open Quantum Materials Database"}, "ground_state": {"method": "r²SCAN+rVV10", "program": "dft", "energy_above_hull_meV_per_atom": 87, "magnetic_order": "none"}, "notes_on_the_results": {"notes": ["For the interpolation, each force constant, apart from the dipoles' part, which is summed by Ewald's method, is shared among its pair's periodic images, with weights that fall as the seventh power of their distance, and the shares are then adjusted to meet Born and Huang's conditions of rotational invariance and zero stress. That leaves the modes at the superlattice's own wavevectors as they were calculated.", "The zone's boundary is listed only where a wave doubles the cell. The softest mode there has 51% of its kinetic energy on Te and 45% on Cu. Cu moves furthest.", "The dispersion's lines are in the reciprocal axes of the conventional cell, and run from Γ up to the wave that doubles the primitive cell. A point with * is interpolated, which is least sure for the lowest branches, and can make a real mode imaginary, or an imaginary one real. At ζ = 0 the longitudinal modes have their shift for that direction."]}, "run_times": {"this_property": ["r²SCAN+rVV10 single point, 29 runs (8 atoms, 128 k-points): 23 to 29 s each on 4 vCPUs (AMD EPYC), summing to 13 min.", "r²SCAN+rVV10 single point, 92 runs (16 atoms, 64 k-points): 13 to 26 s each on 16 vCPUs (AMD EPYC), summing to 28 min.", "r²SCAN DFPT permittivity and Born charges with their ground state (8 atoms, 120 k-points, further k-points of its own for the field's response): 58 s on 16 vCPUs (AMD EPYC).", "phonopy, phonon spectrum and thermal properties from given force constants (8 atoms): 2 s on 4 vCPUs (Intel Xeon).", "phonopy, phonon spectrum and thermal properties from given force constants (8 atoms): 12 s on 1 vCPU (Intel Xeon).", "phonopy, phonon density of states from given force constants (8 atoms): 4 s on 1 vCPU (Intel Xeon).", "phonopy, phonon dispersion from given force constants (8 atoms): 1 s on 1 vCPU (Intel Xeon).", "Together these used 8.6 vCPU-hours."]}}